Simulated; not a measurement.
{"formula": "Nd2MoO4(SeO3)2", "space_group": "P-1", "property": "lattice thermal conductivity", "of": {"temperature_K": 300}, "method": {"name": "the phonons' Boltzmann equation with three-phonon, four-phonon and isotope scattering, and wave-like tunnelling between branches, on forces from r²SCAN", "program": "Our DFT code, phono3py 4.13 and FourPhonon 1.3, with our own scripts for the force constants", "known_error": "In our test of r²SCAN near 300 K on 44 crystals that are bonded in three dimensions, it lay typically 13% above single crystals' measured values and 50% above polycrystals', and one in ten was off by a factor of 2."}, "notes": ["The conductivity is a mean over directions, for the perfect lattice as it is at 0 K, whether or not that survives to this temperature.", "The force constants were fitted to the forces in 142 randomly displaced supercells, with Born charges found by perturbation theory in our DFT code with r²SCAN.", "The strongest bonds set the cubic forces' share, which says little of a loosely held atom.", "The carriers' medians are weighted by the heat that each mode carries, and that of the free path needn't be the product of the other two. These medians follow whichever modes still carry the heat, so more scattering can raise them.", "Branches are counted from the lowest at each wavevector.", "The phonons' mesh has 189 wavevectors, and a listed mode's share of the heat is that of all its equivalent wavevectors together. The modes nearest Γ also stand for the longer waves that the mesh misses, so their shares, and those of the lowest frequencies, depend on the mesh.", "Tunnelling between branches is in the conductivity, and is left out of the shares of the heat and of the medians.", "The 4f levels of Nd, which scatter phonons and hold heat in a real crystal, are left out.", "An element's sites are numbered in the order in which the structure lists them.", "Wavevectors q are in the reciprocal axes of the conventional cell.", "Our tests of these vibrations against measurement had no crystal with a partly filled 4f shell in the core.", "The remaining notes are on the crystal's structure and ground state.", "Nd is calculated as trivalent, with its 4f electrons held in the core, so their moment and levels are left out. Its PAW file is pslibrary's, regenerated with an added f projector that was set by agreement with VASP.", "The gap in r²SCAN is usually too narrow, but the 4f levels that are left out, above all Pr's and Tb's, can really lie inside a wide gap, and make the real one narrower still."], "values": {"conductivity_W_per_m_K": 2.6, "conductivity_by_axis_W_per_m_K": {"a": 2.8, "b": 3.0, "c": 2.2}, "principal_conductivities_W_per_m_K": [2.2, 2.5, 3.1], "isotopically_pure_conductivity_W_per_m_K": 2.6, "conductivity_in_100_nm_grains_W_per_m_K": 1.9, "conductivity_by_axis_within_one_100_nm_grain_W_per_m_K": {"a": 2.1, "b": 2.2, "c": 1.6}, "frequency_below_which_heat_is_carried_in_100_nm_grains_cm-1": {"50%": 53, "90%": 166}, "percent_of_heat_by_the_lowest_three_branches_in_100_nm_grains": 61, "lattice_thermal_diffusivity_mm2_per_s": 1.2, "isochoric_heat_capacity_MJ_per_m3_K": 2.17, "heat_carriers": {"median_free_path_nm": 28, "median_speed_km_per_s": 2.4, "median_lifetime_ps": 11, "percent_of_heat_capacity_that_carries_half_the_heat": 0.63}, "frequency_below_which_heat_is_carried_cm-1": {"50%": 44, "90%": 125}, "percent_of_heat_by_frequency_cm-1": {"0 to 25": 16, "25 to 50": 42, "50 to 75": 23, "75 to 100": 6, "100 to 125": 3, "125 to 150": 2, "150 to 175": 1, "175 to 200": 1, "200 to 225": 1, "225 to 250": 1, "over 250": 5}, "percent_of_heat_by_branch": {"1": 26, "2": 28, "3": 17, "4": 6, "5": 5, "6": 1, "7 to 90": 17}, "modes_that_carry_the_most_heat": [{"branch": 3, "at": "q = (1/9, 0, 0)", "equivalent_wavevectors": 2, "frequency_cm-1": 35, "speed_km_per_s": 4.7, "lifetime_ps": 23, "percent_of_heat": 3.4}, {"branch": 3, "at": "q = (0, 0, 1/3)", "equivalent_wavevectors": 2, "frequency_cm-1": 39, "speed_km_per_s": 4.2, "lifetime_ps": 19, "percent_of_heat": 3.3}, {"branch": 2, "at": "q = (0, 1/7, 0)", "equivalent_wavevectors": 2, "frequency_cm-1": 22, "speed_km_per_s": 3.0, "lifetime_ps": 50, "percent_of_heat": 3.1}, {"branch": 1, "at": "q = (0, 1/7, 0)", "equivalent_wavevectors": 2, "frequency_cm-1": 19, "speed_km_per_s": 2.8, "lifetime_ps": 53, "percent_of_heat": 2.8}, {"branch": 2, "at": "q = (1/9, 0, 0)", "equivalent_wavevectors": 2, "frequency_cm-1": 22, "speed_km_per_s": 3.1, "lifetime_ps": 42, "percent_of_heat": 2.8}, {"branch": 1, "at": "q = (0, 0, 1/3)", "equivalent_wavevectors": 2, "frequency_cm-1": 23, "speed_km_per_s": 2.7, "lifetime_ps": 37, "percent_of_heat": 2.7}, {"branch": 3, "at": "q = (1/9, 1/7, 0)", "equivalent_wavevectors": 2, "frequency_cm-1": 44, "speed_km_per_s": 4.8, "lifetime_ps": 14, "percent_of_heat": 2.3}, {"branch": 1, "at": "q = (1/9, 0, 0)", "equivalent_wavevectors": 2, "frequency_cm-1": 20, "speed_km_per_s": 2.7, "lifetime_ps": 45, "percent_of_heat": 2.3}], "heat_capacity_weighted_anharmonic_linewidth_percent_of_frequency": 2.1, "cubic_forces_at_classical_thermal_displacements_percent_of_harmonic": 15, "four_phonon_percent_of_heat_carrying_phonons_scattering": 9, "tunnelling_percent_of_conductivity": 12}, "structure": {"cell": {"a": 5.38, "b": 6.916, "c": 12.628, "alpha": 85.59, "beta": 83.86, "gamma": 70.03}, "sites": [["Nd", "2i", 0.0858, 0.3858, 0.3523], ["Nd", "2i", 0.1678, 0.1969, 0.048], ["Mo", "2i", 0.3633, 0.7769, 0.4405], ["Se", "2i", 0.2615, 0.9254, 0.7765], ["Se", "2i", 0.3963, 0.6038, 0.132], ["O", "2i", 0.1202, 0.7361, 0.7794], ["O", "2i", 0.1442, 0.9931, 0.9039], ["O", "2i", 0.1454, 0.6272, 0.4694], ["O", "2i", 0.1756, 0.0228, 0.3931], ["O", "2i", 0.1835, 0.665, 0.2417], ["O", "2i", 0.1852, 0.5587, 0.0467], ["O", "2i", 0.3574, 0.3434, 0.6468], ["O", "2i", 0.4148, 0.2158, 0.2029], ["O", "2i", 0.4364, 0.832, 0.0812], ["O", "2i", 0.4786, 0.7858, 0.5649]], "relaxed_in": "r²SCAN", "starting_structure": "a measured one from the Crystallography Open Database"}, "ground_state": {"method": "r²SCAN", "program": "our DFT code", "energy_above_hull_meV_per_atom": 0, "magnetic_order_without_4f_moments": "none"}, "notes_on_the_results": {"notes": ["The direction of the lowest principal value lies 24° from c.", "The conductivity would be 10% higher without four-phonon scattering, and unchanged in the relaxation-time approximation.", "Our own correction for the longest sound waves, which phono3py's mesh samples poorly, gives 16% of the conductivity.", "The grains' walls are taken to scatter every phonon. The conductivity in grains includes 0.31 W/(m K) of tunnelling, which was calculated again with the walls' scattering added to the modes' widths. The values by axis within one grain include tunnelling.", "Tunnelling isn't calculated again for the mean values without four-phonon scattering and with one isotope of each element, but is held at 0.31 W/(m K).", "By the fitted force constants, the lowest optical mode at Γ is 58 cm⁻¹, with 49% of its kinetic energy on Nd (29% on Nd2 and 20% on Nd1), 22% on O, 18% on Mo and 12% on Se (10% on Se2); and the lowest mode of the waves that double the cell, at q = (0, 0, 1/2), is 33 cm⁻¹, with 46% of its kinetic energy on Nd (41% on Nd2), 32% on Se (20% on Se2 and 12% on Se1) and 21% on O. Under 40 cm⁻¹ the fit can be off by tens of cm⁻¹, and can hide a weak instability. A mode can be low because its atoms are heavy, so these shares needn't show which atom is held most loosely.", "A separate calculation of its harmonic spectrum, by frozen waves, found no imaginary mode at its own wavevectors."]}, "run_times": {"this_property": ["Drawing of randomly displaced supercells: 7 s on 4 vCPUs (AMD EPYC).", "Our DFT code, r²SCAN single point, 140 runs: from 9 s (90 atoms, 3 k-points) to 96 s (150 atoms, 6 k-points) on 16 vCPUs, summing to 63 min.", "Our DFT code, r²SCAN single point, 6 runs (90 atoms, 2 k-points): 28 to 45 s each on 4 vCPUs (Intel Xeon), summing to 3.9 min.", "Our DFT code, r²SCAN DFPT permittivity and Born charges with their ground state (30 atoms, 24 k-points, 96-point k-mesh for the field's response in a reduced basis): 12 min on 16 vCPUs (Intel Xeon).", "phono3py and FourPhonon, phonon Boltzmann transport with three-phonon scattering and randomly sampled four-phonon processes, after a fit of force constants to given forces (30 atoms, 189 three-phonon q-points): 22 min on 32 vCPUs (AMD EPYC).", "Together these used 32 vCPU-hours."]}}